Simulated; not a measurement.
{"material": "amorphous SiO₂/largely crystalline HfO₂ with an oxide layer of 50% B and 50% Lu", "family": "dipole layers between amorphous silica and largely crystalline hafnia", "design": {"dopant": "B", "codopant": "Lu", "share": 50}, "added_cations_1e14_per_cm2": {"B": 3.63, "Lu": 3.63}, "method": "Learned potentials made this structure. NEP89 quenched the two films, and PET-MAD relaxed them, and then, with every mass set to 25 u, melted the middle of the stack at 5000 K, held it at 3200 K for 4.5 ps, cooled it to 1400 K in 9 ps and then to 100 K, and relaxed it. r²SCAN at 500 eV (PAW, Γ point, dipole correction) then relaxed it for up to 12 steps, towards 0.12 eV/Å. Atoms tagged 0 stayed where the potentials put them, and those tagged 2 moved as one body. The undoped stacks' and crystalline oxides' values were calculated beforehand in the DFT code, with the same PAW files. A threshold shift is the vacuum step of a blank, which is the same stack with a layer of HfO₂, less this stack's.", "check_against_measurements": "This method missed its check: for six elements, differences between mean shifts were 0.32 V off, where 0.25 was allowed and predicting no change gives 0.44. That supports a large change's direction, and not its size. The other quantities are unchecked. No measured shift was compared for B. No measured shift was compared for Lu.", "limits": "There is no silicon channel, gate metal or fixed charge, and the layer was put at the interface by hand. The potentials have no explicit long-range electrostatics. PET-MAD's energies favour large dipoles more than r²SCAN's do, so it probably exaggerates differences between layers. The slab's free faces can set its gap. The melt's height is fixed by an assumed volume for each oxide, which the added thickness mostly repeats.", "note": "This is one small glass. Its step scatters from glass to glass by 0.6 to 1.2 V, depending on the layer, so only the mean of many is a prediction. A state's shares are as the DFT code divides it among the atoms, and another division would give other shares.", "zero_of_the_shifts": "The blank only adds HfO₂ to HfO₂, which should shift nothing, yet its vacuum step lies 0.26 ± 0.05 V from that of the stack with no layer, for an unknown cause. So the zero of these shifts is unsure by about that much, and those from the blank were mostly more negative than the measured ones. This layer's mean shift is negative from the blank and positive from the stack with no layer, so the calculation doesn't show which way it moves a threshold.", "threshold_shift_of_all_cells_V": {"mean": -0.141, "standard_error": 0.079, "cells": 125, "mean_from_the_stack_with_no_layer": 0.133}, "r2SCAN": {"vacuum_step_hafnia_less_silica_eV": -0.833, "slab_gap_eV": 4.288, "highest_filled_state_shares": {"O": 0.89, "Si": 0.01, "Hf": 0.02, "Lu": 0.06, "B": 0.01}, "lowest_empty_state_shares": {"O": 0.41, "Si": 0.0, "Hf": 0.58, "Lu": 0.01, "B": 0.0}, "threshold_shift_V": -0.87, "largest_force_left_eV_per_angstrom": 0.102, "dopants": {"B": {"effective_coordination_number": 2.71, "oxygen_bond_angstrom": 1.338, "share_of_its_oxygens_on_Si": 0.09, "share_of_its_oxygens_on_Hf": 0.73}, "Lu": {"effective_coordination_number": 6.09, "oxygen_bond_angstrom": 2.242, "share_of_its_oxygens_on_Si": 0.21, "share_of_its_oxygens_on_Hf": 0.79}}, "Si_O_Si_bridges": 44, "oxygens_on_one_Si": 7, "O_O_bonds": 0}, "structure_from_the_learned_potentials": {"cell_angstrom": [10.5, 10.5, 29.0], "elements": "O O O O O Si Si Si Si O Si Si O O O O O O O O Si Si O O Si Si O O O O Si O O Si Si O O Si O O Si Si Si Si O Si O O O O O O Si Si O O O Si O O O O O Si O O O O O Si O O Hf O Hf Hf Hf Hf O O O O O O O O O O O Hf O O O O O O O O O O O O O O Hf Hf Hf O O O O O Hf Hf Hf O O O O O Hf Hf Hf Hf Hf Hf O Hf O Hf Hf O O O O O Hf Hf O O Hf O O O Lu B Lu O O B O O O O Lu Lu O O B O B O O O", "tags": "01101001111001001110010101100011110000111111101110000111000000000011100122111121112121122122212112121221121221212121121212212222112211112122211211111111111111111111", "positions_angstrom": [[1.5, 6.109, 8.721], [9.631, 1.974, 12.113], [9.8, 9.791, 11.851], [9.453, 1.032, 5.394], [10.496, 7.052, 12.882], [4.208, 8.184, 6.399], [9.647, 2.476, 6.189], [9.658, 6.259, 11.83], [2.088, 9.416, 10.66], [3.683, 9.2, 10.569], [7.288, 3.974, 9.612], [3.072, 6.487, 8.588], [7.533, 4.379, 8.09], [10.006, 4.68, 12.05], [8.498, 3.562, 5.775], [2.8, 2.696, 7.713], [1.981, 0.587, 10.169], [0.972, 2.974, 10.719], [5.738, 7.528, 11.48], [9.347, 2.106, 7.752], [7.524, 4.675, 6.504], [9.941, 3.303, 11.254], [7.769, 8.031, 7.833], [3.418, 2.502, 10.122], [6.704, 9.218, 7.862], [0.343, 7.204, 9.072], [8.076, 6.519, 12.144], [3.265, 4.152, 5.629], [8.193, 6.123, 6.119], [9.105, 8.671, 5.593], [2.182, 1.999, 11.179], [6.911, 3.052, 12.87], [9.052, 0.685, 9.883], [6.416, 1.514, 12.652], [9.963, 10.041, 5.905], [0.976, 9.902, 5.386], [5.645, 8.907, 6.678], [2.952, 1.328, 8.578], [5.258, 1.36, 11.498], [5.687, 3.688, 15.233], [6.561, 6.161, 11.756], [4.834, 8.102, 10.257], [9.023, 0.587, 11.501], [6.535, 4.23, 13.962], [9.88, 6.642, 10.232], [2.338, 2.895, 6.156], [7.535, 0.516, 12.116], [3.911, 6.775, 9.939], [6.612, 5.172, 10.459], [3.351, 7.867, 7.752], [0.69, 3.065, 6.024], [9.98, 10.101, 7.528], [4.397, 5.188, 6.267], [4.982, 1.837, 10.008], [5.855, 8.847, 9.233], [5.88, 5.394, 13.03], [5.934, 4.643, 6.064], [2.359, 10.478, 6.001], [3.961, 5.355, 7.835], [3.424, 9.337, 5.579], [2.252, 0.192, 7.633], [2.692, 1.472, 5.406], [4.458, 0.77, 8.841], [8.807, 7.499, 6.726], [10.143, 7.243, 7.589], [4.354, 6.725, 5.652], [1.15, 8.536, 9.665], [8.719, 3.492, 10.188], [6.178, 2.769, 9.528], [9.003, 0.622, 8.309], [7.481, 0.161, 7.879], [1.756, 9.172, 12.233], [3.963, 4.989, 23.185], [5.113, 3.238, 23.61], [7.504, 8.434, 19.241], [3.837, 1.016, 14.38], [8.37, 6.506, 15.795], [7.369, 1.576, 19.42], [10.363, 3.248, 23.614], [0.022, 6.041, 16.077], [4.084, 6.325, 19.66], [1.338, 3.045, 19.914], [2.671, 3.246, 23.561], [8.873, 2.46, 18.655], [5.433, 4.989, 21.796], [6.743, 10.222, 20.01], [6.727, 6.68, 19.963], [5.432, 8.491, 21.794], [10.359, 10.247, 23.609], [9.217, 9.37, 16.822], [7.917, 10.245, 23.56], [7.959, 8.495, 21.602], [5.434, 1.492, 21.791], [9.376, 9.184, 19.13], [2.668, 10.243, 23.557], [7.5, 10.204, 17.558], [5.964, 4.685, 17.544], [2.712, 1.498, 21.602], [1.545, 10.371, 19.93], [2.71, 8.496, 21.597], [2.696, 8.224, 18.214], [5.11, 10.242, 23.606], [5.108, 6.74, 23.609], [9.02, 8.232, 15.127], [4.009, 8.332, 19.591], [1.298, 10.248, 22.084], [0.32, 2.501, 18.098], [7.961, 4.994, 21.604], [10.359, 6.744, 23.61], [4.258, 0.046, 16.089], [7.916, 6.748, 23.56], [0.461, 8.425, 17.21], [6.551, 3.242, 22.084], [5.44, 10.429, 17.563], [1.301, 3.248, 22.086], [2.237, 1.966, 17.744], [3.985, 7.225, 15.372], [7.963, 1.497, 21.603], [6.534, 3.275, 20.028], [7.92, 3.245, 23.561], [5.631, 5.011, 19.425], [3.96, 8.491, 23.182], [9.211, 8.494, 23.188], [4.122, 3.684, 16.798], [6.547, 6.741, 22.085], [9.214, 4.994, 23.188], [2.666, 6.746, 23.553], [3.966, 1.491, 23.185], [8.148, 7.598, 17.477], [2.976, 1.63, 19.51], [6.549, 10.243, 22.084], [0.182, 8.496, 21.798], [2.98, 5.246, 17.091], [4.188, 0.052, 19.19], [6.117, 1.883, 17.763], [3.973, 3.514, 19.058], [9.214, 1.497, 23.189], [0.797, 8.652, 19.17], [0.184, 1.5, 21.798], [2.712, 4.991, 21.6], [1.296, 6.745, 22.081], [3.285, 2.637, 15.388], [1.169, 6.829, 19.954], [0.182, 4.996, 21.796], [2.265, 5.063, 19.254], [2.502, 9.09, 13.458], [10.318, 8.959, 13.624], [9.694, 2.532, 16.11], [7.872, 4.735, 14.768], [10.163, 5.168, 17.052], [6.475, 7.154, 15.242], [0.527, 4.504, 17.871], [1.773, 8.596, 14.513], [3.669, 9.686, 13.535], [2.022, 7.23, 16.266], [7.568, 3.37, 16.631], [5.753, 1.096, 14.032], [9.573, 0.23, 15.139], [5.222, 7.197, 15.297], [10.386, 0.635, 17.248], [9.911, 1.187, 16.034], [5.556, 8.493, 18.347], [2.594, 1.701, 12.657], [8.803, 5.001, 17.235]]}, "structure_after_r2SCAN": {"cell_angstrom": [10.5, 10.5, 29.0], "elements": "O O O O O Si Si Si Si O Si Si O O O O O O O O Si Si O O Si Si O O O O Si O O Si Si O O Si O O Si Si Si Si O Si O O O O O O Si Si O O O Si O O O O O Si O O O O O Si O O Hf O Hf Hf Hf Hf O O O O O O O O O O O Hf O O O O O O O O O O O O O O Hf Hf Hf O O O O O Hf Hf Hf O O O O O Hf Hf Hf Hf Hf Hf O Hf O Hf Hf O O O O O Hf Hf O O Hf O O O Lu B Lu O O B O O O O Lu Lu O O B O B O O O", "tags": "01101001111001001110010101100011110000111111101110000111000000000011100122111121112121122122212112121221121221212121121212212222112211112122211211111111111111111111", "positions_angstrom": [[1.5, 6.109, 8.721], [9.612, 1.901, 12.116], [9.632, 9.67, 11.793], [9.453, 1.032, 5.394], [10.58, 6.998, 12.813], [4.208, 8.184, 6.399], [9.647, 2.476, 6.189], [9.667, 6.219, 11.812], [2.055, 9.439, 10.597], [3.642, 9.199, 10.518], [7.269, 3.983, 9.612], [3.072, 6.487, 8.588], [7.533, 4.379, 8.09], [9.929, 4.628, 12.056], [8.498, 3.562, 5.775], [2.8, 2.696, 7.713], [1.966, 0.61, 10.122], [0.913, 2.96, 10.698], [5.761, 7.588, 11.447], [9.347, 2.106, 7.752], [7.524, 4.675, 6.504], [9.887, 3.248, 11.263], [7.769, 8.031, 7.833], [3.385, 2.517, 10.112], [6.704, 9.218, 7.862], [0.332, 7.189, 9.07], [8.095, 6.549, 12.146], [3.265, 4.152, 5.629], [8.193, 6.123, 6.119], [9.105, 8.671, 5.593], [2.144, 2.016, 11.162], [6.807, 3.046, 12.737], [9.078, 0.689, 9.874], [6.339, 1.493, 12.611], [9.963, 10.041, 5.905], [0.976, 9.902, 5.386], [5.645, 8.907, 6.678], [2.952, 1.328, 8.578], [5.161, 1.316, 11.49], [5.513, 3.727, 15.039], [6.584, 6.221, 11.702], [4.821, 8.123, 10.238], [8.963, 0.537, 11.483], [6.445, 4.224, 13.822], [9.874, 6.584, 10.209], [2.338, 2.895, 6.156], [7.453, 0.522, 12.031], [3.92, 6.776, 9.933], [6.657, 5.252, 10.395], [3.351, 7.867, 7.752], [0.69, 3.065, 6.024], [9.98, 10.101, 7.528], [4.397, 5.188, 6.267], [4.942, 1.847, 10.013], [5.842, 8.868, 9.219], [5.84, 5.425, 12.914], [5.934, 4.643, 6.064], [2.359, 10.478, 6.001], [3.961, 5.355, 7.835], [3.424, 9.337, 5.579], [2.252, 0.192, 7.633], [2.692, 1.472, 5.406], [4.458, 0.77, 8.841], [8.807, 7.499, 6.726], [10.143, 7.243, 7.589], [4.354, 6.725, 5.652], [1.111, 8.544, 9.625], [8.667, 3.433, 10.196], [6.127, 2.809, 9.567], [9.003, 0.622, 8.309], [7.481, 0.161, 7.879], [1.667, 9.25, 12.157], [3.808, 4.889, 23.037], [4.958, 3.138, 23.462], [7.364, 8.338, 19.105], [3.795, 0.966, 14.354], [8.226, 6.422, 15.691], [7.2, 1.507, 19.291], [10.208, 3.148, 23.466], [-0.044, 6.0, 15.907], [3.935, 6.225, 19.52], [1.182, 2.969, 19.748], [2.516, 3.146, 23.413], [8.675, 2.441, 18.52], [5.279, 4.89, 21.648], [6.601, 10.143, 19.852], [6.597, 6.567, 19.821], [5.278, 8.391, 21.646], [10.205, 10.147, 23.461], [9.058, 9.261, 16.679], [7.763, 10.145, 23.411], [7.805, 8.395, 21.454], [5.279, 1.393, 21.643], [9.232, 9.082, 18.988], [2.513, 10.143, 23.408], [7.321, 10.0, 17.403], [5.928, 4.635, 17.432], [2.557, 1.398, 21.454], [1.402, 10.234, 19.813], [2.556, 8.397, 21.449], [2.566, 8.148, 18.057], [4.955, 10.142, 23.458], [4.953, 6.64, 23.461], [8.86, 8.122, 14.978], [3.84, 8.241, 19.47], [1.144, 10.148, 21.936], [0.117, 2.415, 17.968], [7.806, 4.894, 21.456], [10.204, 6.644, 23.462], [4.159, -0.152, 15.961], [7.761, 6.648, 23.412], [0.324, 8.366, 17.051], [6.397, 3.142, 21.936], [5.309, 10.314, 17.461], [1.147, 3.148, 21.938], [1.856, 1.532, 17.667], [3.812, 7.005, 14.928], [7.808, 1.397, 21.455], [6.308, 3.169, 19.886], [7.765, 3.145, 23.413], [5.5, 4.949, 19.301], [3.806, 8.391, 23.034], [9.056, 8.395, 23.039], [4.07, 3.803, 16.617], [6.393, 6.642, 21.937], [9.059, 4.894, 23.04], [2.512, 6.647, 23.404], [3.811, 1.391, 23.037], [8.033, 7.463, 17.372], [2.762, 1.482, 19.332], [6.394, 10.143, 21.936], [0.028, 8.397, 21.649], [2.885, 5.324, 16.933], [4.043, -0.048, 19.074], [6.04, 1.765, 17.592], [3.768, 3.401, 18.723], [9.06, 1.397, 23.04], [0.645, 8.548, 19.012], [0.029, 1.4, 21.65], [2.557, 4.892, 21.452], [1.142, 6.646, 21.933], [3.202, 2.482, 15.51], [1.018, 6.728, 19.791], [0.027, 4.896, 21.647], [2.12, 4.98, 19.074], [2.446, 9.162, 13.359], [10.242, 8.901, 13.567], [9.526, 2.442, 15.922], [7.779, 4.653, 14.648], [10.122, 5.077, 16.836], [6.297, 7.053, 15.193], [0.501, 4.366, 17.606], [1.729, 8.716, 14.44], [3.645, 9.705, 13.381], [1.936, 7.208, 16.093], [7.476, 3.276, 16.519], [5.725, 1.103, 14.025], [9.469, 0.127, 14.97], [5.051, 7.05, 15.024], [10.021, 0.558, 17.155], [9.698, 1.092, 15.894], [5.403, 8.382, 18.257], [2.545, 1.731, 12.645], [8.77, 4.892, 17.058]]}, "run_times": ["melt and quench of 2 cells with the learned potential PET-MAD, 64 runs (164 atoms): 3,859 to 5,714 s each on 4 vCPUs (AMD EPYC, Intel Xeon).", "r²SCAN relaxation, 127 runs (164 atoms): 118 to 786 s each on 16 vCPUs (AMD EPYC, Intel Xeon).", "HSE06 single point, 4 runs (164 atoms): 453 to 815 s each on 16 vCPUs (AMD EPYC, Intel Xeon)."]}